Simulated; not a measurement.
{"formula": "C12H12N2O4S2", "space_group": "C2/c", "property": "spin–orbit splittings at the band edges", "method": {"name": "r²SCAN with spin–orbit coupling", "program": "dft", "known_error": "In our tests on 11 semiconductors with no atom heavier than tellurium, r²SCAN's split-off energies were typically 5% under the measured ones (in Carrier and Wei, arXiv:cond-mat/0403409), while its gaps are usually too narrow, and its spin splittings have had only one test against measurement (Sakano et al., arXiv:1205.3005)."}, "notes": ["The bands, and so the gap, were made self-consistent with spin–orbit coupling, with no atom moved.", "The crystal has an inversion, which with time reversal keeps every level twofold, so no band's spins are split.", "The remaining notes are on the crystal's structure and ground state.", "In a crystal of molecules, the gap in r²SCAN+rVV10 was typically 35 to 45% narrower than by G₀W₀ in our tests."], "structure": {"cell": {"a": 18.848, "b": 8.288, "c": 8.497, "beta": 97.09}, "sites": [["C", "4e", 0, 0.075, 0.25], ["C", "4e", 0, 0.4121, 0.25], ["C", "8f", 0.0392, 0.1591, 0.3724], ["C", "8f", 0.0418, 0.3275, 0.3694], ["C", "8f", 0.0884, 0.4086, 0.5002], ["C", "8f", 0.1536, 0.3324, 0.0588], ["C", "8f", 0.2234, 0.2924, 0.3066], ["H", "4e", 0, 0.5426, 0.25], ["H", "4e", 0, 0.9442, 0.25], ["H", "8f", 0.0694, 0.0958, 0.47], ["H", "8f", 0.1047, 0.4057, 0.8459], ["H", "8f", 0.1898, 0.1921, 0.3357], ["H", "8f", 0.2296, 0.2531, 0.7416], ["H", "8f", 0.2388, 0.3703, 0.4079], ["O", "8f", 0.1009, 0.3445, 0.6305], ["O", "8f", 0.183, 0.3967, 0.1931], ["N", "8f", 0.1144, 0.4426, 0.9614], ["S", "8f", 0.1607, 0.1436, 1.0028]], "relaxed_in": "r²SCAN+rVV10", "starting_structure": "a measured one from the Crystallography Open Database"}, "values": {"r²SCAN_gap_without_the_coupling_eV": 2.51, "r²SCAN_gap_with_the_coupling_eV": 2.51, "valence_top_at": "Γ", "conduction_bottom_at": "Γ", "valence_spin_splitting_meV": 0, "valence_spin_splitting_coefficient_α_eV_Å": 0, "conduction_spin_splitting_meV": 0, "conduction_spin_splitting_coefficient_α_eV_Å": 0}, "ground_state": {"method": "r²SCAN+rVV10", "program": "dft", "energy_above_hull_meV_per_atom": 234, "magnetic_order": "none"}, "notes_on_the_results": {"notes": ["Without the coupling, neither edge is a threefold level that lies clear of the other bands, so no split-off energy is given."]}, "run_times": {"this_property": ["r²SCAN single point, 2 runs (64 atoms): 5 s (18 k-points) and 22 s (75 k-points) on 16 vCPUs.", "r²SCAN single point with band energies, 2 runs (64 atoms, 18 k-points): 13 s (bands at 5 k-points) and 14 s (bands at 58 k-points) on 16 vCPUs.", "r²SCAN+SOC single point with band energies (64 atoms, 18 k-points, with a search for the band edges over many further k-points): 20 s on 16 vCPUs (AMD EPYC).", "Together these used 20 vCPU-minutes."]}}